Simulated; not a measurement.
{"what": "The least recoil energy that knocks WO off a surface, as in sputtering and in the ion step of plasma atomic layer etching", "surface": "bare W(110), then modified (added O: 1 in the cell, or 1.2 per nm²)", "kick": "It's given to the group WO, led by its W, with ligands that it shared with its neighbours, along the outward normal. All its atoms get the same velocity, whereas a real collision usually hits one. Of a recoil of the W alone, only 92% would be the motion of the group as a whole, so its threshold could be quite different.", "series": "Other records change the material, its ending, the modifier, its coverage, the kicked atoms or the angle.", "method": "Born–Oppenheimer molecular dynamics in plane-wave PAW DFT, with r²SCAN in VASP, a cutoff of 400 eV and no dipole correction. It has a shifted 2×2 mesh, Gaussian smearing of 0.2 eV, whose free energy it follows, and the PAW files O and W.", "search": "The kicked atoms are given one common velocity, and the rest start still, at 0 K. Velocity Verlet moves them on VASP's forces, with no thermostat and a time step that keeps each move under about 0.1 Å. As bonds stretch, the electrons are solved again from spin-polarised starts, and a lower state is taken. A trial near the threshold then goes back to about where that state became the lower. The energy that it still gains is added to the outward motion of the kicked atoms and their ligands. A trial ends once the leading atom has turned back, or has come clear, with whatever it carries, by 2.5 Å more than the covalent radii's sum and at least 4 Å, or by 0.8 Å less once it's over the whole slab and pulled by under 0.2 eV/Å. One that does neither in 1.6 ps or 700 steps, or that nears the slab's next image, counts as not leaving. One that is clear counts as leaving if it has energy to spare. That is its kinetic energy along the normal, less the binding that remains and the numerical drift of the total energy, of which a hot molecule, or one with atoms that weren't kicked, is charged only its rise's share. The binding comes from the slab and the fragment calculated apart, each neutral and as it stands. Kicks are tried until one that takes it off and one that doesn't lie within 6%. That assumes that a stronger kick never does less, which can fail where the atom runs into others or can take them with it. Where that seemed likely, a weaker kick was tried too.", "limits": "This is one site and one direction, and counts only the first flight. What leaves is taken to be neutral, and the electrons stay in their lowest state that was found. Their total spin is free to change, which a real flight may be too quick for, and would then cost more. There are no vibrations, which would spread the threshold, and no spin–orbit coupling, which would lower it for a heavy open-shell atom. It isn't the ion energy at which sputtering begins, since an ion passes on only part of its energy, and that has to be turned outwards.", "check_against_measurements": "Three thresholds in r²SCAN were checked against electron-beam damage. A threshold's largest part is the energy to free an atom, which was checked by 24 elements' cohesive energies, without zero-point or spin–orbit terms. In r²SCAN those are a mean of 0.36 eV (6%) off, and the differences between elements 0.51 eV (25%), of which 94% have the right sign. The three thresholds meet the marks that were set beforehand, but those differences miss theirs, of 20%, so a comparison between elemental solids is rough. W's own cohesive energy is 8.06 eV, 9.4% under the measured one (Kittel, 2005). Its bonds to other elements weren't checked.", "slab": "W₆₀O, over 85 Å². The slab was cut from the bulk crystal, with 5 atomic layers. The lowest 2 are held at the bulk's places. The modified layer is the lowest, in r²SCAN+rVV10 in our DFT code, of those that learned potentials proposed after 6,378 trial structures. A plasma leaves a layer that is less ordered, and often thicker. Its lattice is r²SCAN+rVV10's, from our DFT code. Its free atoms were relaxed in r²SCAN in VASP, to a largest force of 0.04 eV/Å.", "threshold_in_r²SCAN": {"eV": 11.3, "between_eV": [11.0, 11.56], "found": "as the middle of those two kicks, to within 2.5%", "the_W_leaves_just_above_it_as": "W"}, "the_kicked_atoms": {"about": "In r²SCAN, before the kick. Bonds are judged by distance, up to 1.25 times the covalent radii's sum, but none is counted between a compound's cations, and only one for an H on a non-metal. Bader's charges scatter by about 0.1 e between like atoms.", "kicked_mass_Da": 199.8, "depth_of_the_W_under_the_highest_atom_Å": 1.16, "bonds_to_the_rest_Å": {"W–W": [2.7, 2.71, 2.74, 2.77, 2.8, 2.81, 3.13, 3.13, 3.15, 3.15], "O–W": [2.04, 2.06]}, "bonds_within_the_group_Å": {"W–O": [2.06]}, "Bader_charges_e": {"the_kicked_W": 0.28, "the_whole_group": -0.79, "mean_of_the_atoms_that_hold_it": {"W": 0.05}}}, "frozen_removal_energy": {"about": "The energy to take the kicked atoms far away with every atom frozen, theirs and the slab's, as single points on the r²SCAN structure. The slab and the free atoms are each neutral, and each the lowest that a few starting spins led to. The other methods start from r²SCAN's electronic states, and only rVV10 has long-range dispersion. Nothing relaxes, so it's more than a desorption energy.", "eV": {"r²SCAN": 12.69, "r²SCAN+rVV10": 13.17, "PBEsol": 13.62, "RPBE": 11.2}, "the_methods": "agree that it costs energy", "spread_eV": 2.41, "spread_%_of_r²SCAN's": 19.0, "moments_in_r²SCAN_μB": {"free WO": 4, "the slab that is left": 0.0}}, "trials_in_r²SCAN": [{"kick_eV": 11.0, "outcome": "the W turned back", "after_fs": 502, "steps_calculated": 171, "highest_rise_of_the_group's_centre_Å": 3.99, "gained_by_changes_of_spin_state_eV": 0.02, "drift_of_the_total_energy_%_of_the_kick": 0.2}, {"kick_eV": 11.56, "outcome": "W leaves", "kicked_atoms_that_the_W_left_behind": ["O"], "after_fs": 447, "steps_calculated": 153, "highest_rise_of_the_group's_centre_Å": 4.85, "kinetic_energy_along_the_normal_eV": 0.19, "binding_that_remains_eV": 0.13, "spare_eV": 0.05, "gained_by_changes_of_spin_state_eV": 0.02, "drift_of_the_total_energy_%_of_the_kick": 0.0}, {"kick_eV": 12.14, "outcome": "W leaves", "kicked_atoms_that_the_W_left_behind": ["O"], "after_fs": 294, "steps_calculated": 102, "highest_rise_of_the_group's_centre_Å": 4.81, "kinetic_energy_along_the_normal_eV": 0.58, "binding_that_remains_eV": 0.16, "spare_eV": 0.42, "gained_by_changes_of_spin_state_eV": 0.02, "drift_of_the_total_energy_%_of_the_kick": 0.0}, {"kick_eV": 12.81, "outcome": "W leaves", "kicked_atoms_that_the_W_left_behind": ["O"], "after_fs": 281, "steps_calculated": 99, "highest_rise_of_the_group's_centre_Å": 4.87, "kinetic_energy_along_the_normal_eV": 0.62, "binding_that_remains_eV": 0.14, "spare_eV": 0.47, "gained_by_changes_of_spin_state_eV": 0.02, "drift_of_the_total_energy_%_of_the_kick": 0.1}, {"kick_eV": 18.07, "outcome": "W leaves", "kicked_atoms_that_the_W_left_behind": ["O"], "after_fs": 166, "steps_calculated": 62, "highest_rise_of_the_group's_centre_Å": 5.12, "kinetic_energy_along_the_normal_eV": 5.72, "binding_that_remains_eV": 0.14, "spare_eV": 5.57, "gained_by_changes_of_spin_state_eV": 0.04, "drift_of_the_total_energy_%_of_the_kick": 0.0}], "the_slowest_flight_that_left": {"about": "In r²SCAN, after the kick of 11.56 eV. The rise, the kinetic energy and the pull are along the normal, for the centre of mass of the kicked atoms with any ligands that hung on them, less any that have broken away. Their moment is that within the PAW spheres, which hold only part of it.", "columns": ["fs", "rise_Å", "kinetic_energy_eV", "the_cell's_potential_energy_eV", "pull_back_eV_per_Å", "moment_μB"], "rows": [[16.13, 0.52, 9.88, 1.48, 4.86, 0.0], [33.46, 1.03, 7.62, 3.29, 4.06, 0.0], [54.46, 1.55, 5.41, 4.69, 4.88, 2.17], [78.46, 2.05, 3.96, 6.83, 0.29, 3.44], [105.46, 2.55, 2.82, 7.99, 3.76, 3.32], [138.46, 3.0, 1.31, 9.45, 3.07, 3.78], [192.46, 3.51, 0.68, 10.22, 2.19, 4.33], [267.45, 4.01, 0.23, 10.42, 2.57, 4.49], [366.45, 4.5, 0.27, 10.38, 1.86, 4.52]], "hardest_pull_eV_per_Å": 4.88, "at_a_rise_of_Å": 1.55, "as_W_comes_clear": {"angle_from_the_normal_deg": 45, "kinetic_energy_of_its_sideways_motion_eV": 0.18, "kinetic_energy_of_the_slab_eV": 0.78, "largest_move_of_an_atom_of_the_slab_Å": 0.62}}, "tests_of_the_method": {"The frozen removal energy in r²SCAN on a shifted 4×4 mesh": {"eV": 12.82, "difference_eV": 0.12, "difference_%": 1.0}}, "structure": {"about": "In Å, with atoms counted from 0.", "cell": [[10.485, 0.0, 0.0], [-3.813, 8.088, 0.0], [0.0, 0.0, 24.1]], "symbols": ["W", "W", "W", "W", "W", "W", "W", "W", "W", "W", "W", "W", "W", "W", "W", "W", "W", "W", "W", "W", "W", "W", "W", "W", "W", "W", "W", "W", "W", "W", "W", "W", "W", "W", "W", "W", "W", "W", "W", "W", "W", "W", "W", "W", "W", "W", "W", "W", "W", "W", "W", "W", "W", "W", "W", "W", "W", "W", "W", "W", "O"], "positions": [[-0.477, 4.718, 2.0], [0.0, 7.414, 2.0], [1.43, 0.674, 2.0], [1.906, 3.37, 2.0], [2.383, 6.066, 2.0], [4.289, 2.022, 2.0], [4.766, 4.718, 2.0], [5.242, 7.414, 2.0], [6.672, 0.674, 2.0], [7.149, 3.37, 2.0], [-2.86, 6.066, 2.0], [-0.953, 2.022, 2.0], [0.953, 5.392, 4.235], [5.242, 0.0, 4.235], [2.86, 1.348, 4.235], [3.336, 4.044, 4.235], [3.813, 6.74, 4.235], [5.719, 2.696, 4.235], [6.196, 5.392, 4.235], [0.0, 0.0, 4.235], [8.102, 1.348, 4.235], [-1.906, 4.044, 4.235], [-1.43, 6.74, 4.235], [0.477, 2.696, 4.235], [2.386, 6.062, 6.473], [6.672, 0.673, 6.474], [4.288, 2.025, 6.472], [4.768, 4.715, 6.473], [5.24, 7.417, 6.468], [7.152, 3.366, 6.465], [-2.862, 6.063, 6.471], [1.43, 0.672, 6.465], [-0.952, 2.024, 6.473], [-0.476, 4.722, 6.467], [-0.002, 7.414, 6.473], [1.907, 3.367, 6.473], [3.82, 6.732, 8.718], [8.102, 1.347, 8.706], [5.732, 2.702, 8.714], [6.197, 5.381, 8.695], [0.002, -0.007, 8.711], [-1.898, 4.046, 8.712], [-1.436, 6.736, 8.703], [2.855, 1.346, 8.715], [0.474, 2.684, 8.699], [0.962, 5.384, 8.721], [5.242, -0.003, 8.69], [3.336, 4.034, 8.72], [5.258, 7.418, 10.83], [-0.921, 2.021, 10.854], [7.143, 3.38, 10.847], [-2.882, 6.052, 10.854], [1.433, 0.689, 10.849], [-0.491, 4.712, 10.833], [-0.008, 7.38, 10.862], [4.332, 1.92, 10.829], [1.929, 3.357, 10.922], [2.359, 6.132, 10.871], [6.688, 0.663, 10.857], [4.761, 4.689, 10.924], [3.051, 4.633, 12.078]], "held_atoms": [0, 1, 2, 3, 4, 5, 6, 7, 8, 9, 10, 11, 12, 13, 14, 15, 16, 17, 18, 19, 20, 21, 22, 23], "kicked_atoms": [56, 60], "direction_of_the_kick": [0, 0, 1], "moves_of_over_0.2_Å_by_the_end_of_the_trial_at_11.56_eV": {"W 56": [0.81, 1.16, 5.26], "O 60": [0.21, 0.55, 0.2]}}, "run_times": ["r²SCAN relaxation in VASP (61 atoms): 1,723 s on 32 vCPUs (AMD EPYC).", "single point in VASP (r²SCAN), 8 runs (59 to 61 atoms): 222 to 1,101 s each on 32 vCPUs (AMD EPYC, Intel Xeon).", "single points of a free atom or molecule in VASP, in several spin states (r²SCAN), 2 runs (1 to 2 atoms): 209 to 588 s each on 16 vCPUs (AMD EPYC, Intel Xeon).", "a leg of a r²SCAN trajectory in VASP, 20 runs (61 atoms): 1,896 to 5,531 s each on 32 vCPUs (AMD EPYC, Intel Xeon).", "single points in VASP (r²SCAN, r²SCAN+rVV10, PBEsol, RPBE), 2 runs (59 to 61 atoms): 318 to 715 s each on 32 vCPUs (AMD EPYC).", "single points of a free atom or molecule in VASP, in several spin states (r²SCAN, r²SCAN+rVV10, PBEsol, RPBE) (2 atoms): 290 s on 16 vCPUs (AMD EPYC).", "r²SCAN single point in VASP, with Bader's charges by critic2 (61 atoms): 263 s on 32 vCPUs (AMD EPYC)."]}